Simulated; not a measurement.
{"formula": "SrTm2O4", "space_group": "Pnma", "property": "electric field gradients and quadrupole couplings", "method": {"name": "r²SCAN", "program": "our DFT code", "known_error": "In our tests on 74 crystals, 83 quadrupole couplings of various elements lay typically 10% from the measured ones, and within 25% four times in five, though small ones can be far off."}, "notes": ["The gradients are for atoms at rest. Vzz is the tensor's principal value of largest size. A coupling is the size of eQVzz/h, for the isotope's tabulated quadrupole moment Q (Stone, IAEA, INDC(NDS)-0833, 2021). A site's number counts its element's sites in the structure's order.", "Any hyperfine field from the 4f moments of Tm is left out.", "The remaining notes are on the crystal's structure and ground state.", "Tm is calculated as trivalent, with its 4f electrons held in the core, so their moment and levels are left out. Its PAW file is pslibrary's, regenerated with an added f projector that was set by agreement with VASP.", "Tm's empty 4f level may really lie below the conduction band, and narrow the gap.", "The gap in r²SCAN is usually too narrow, unless a real 4f level lies inside it."], "caution": "Some of these results are doubtful; see the notes after them.", "structure": {"cell": {"a": 9.966, "b": 3.344, "c": 11.744}, "sites": [["Sr", "4c", 0.2467, 0.25, 0.1504], ["Tm", "4c", 0.0745, 0.25, 0.388], ["Tm", "4c", 0.0781, 0.25, 0.8907], ["O", "4c", 0.0747, 0.25, 0.5764], ["O", "4c", 0.2898, 0.25, 0.8296], ["O", "4c", 0.3773, 0.25, 0.5201], ["O", "4c", 0.4827, 0.25, 0.2834]], "relaxed_in": "r²SCAN", "starting_structure": "a measured one from the Crystallography Open Database"}, "values": {"sites": {"Sr": {"Vzz_1e21_V_per_m2": -2.85, "asymmetry": 0.31, "isotope": "87Sr", "quadrupole_coupling_size_MHz": 21.0, "highest_NQR_line_MHz": 3.48}, "Tm1": {"Vzz_1e21_V_per_m2": null}, "Tm2": {"Vzz_1e21_V_per_m2": null}, "O1": {"Vzz_1e21_V_per_m2": -1.63, "asymmetry": 0.57, "Vzz_axis": "towards a neighbouring Tm", "isotope": "17O", "quadrupole_coupling_size_MHz": 1.01, "highest_NQR_line_MHz": 0.287}, "O2": {"Vzz_1e21_V_per_m2": -1.87, "asymmetry": 0.77, "Vzz_axis": "towards a neighbouring Tm", "isotope": "17O", "quadrupole_coupling_size_MHz": 1.16, "highest_NQR_line_MHz": 0.318}, "O3": {"Vzz_1e21_V_per_m2": 0.48, "asymmetry": 0.91, "Vzz_axis": "along b", "isotope": "17O", "quadrupole_coupling_size_MHz": 0.295, "highest_NQR_line_MHz": 0.079}, "O4": {"Vzz_1e21_V_per_m2": 2.36, "asymmetry": 0.41, "Vzz_axis": "at 89° to its shortest bond (to Tm)", "isotope": "17O", "quadrupole_coupling_size_MHz": 1.46, "highest_NQR_line_MHz": 0.425}}}, "ground_state": {"method": "r²SCAN", "program": "our DFT code", "energy_above_hull_meV_per_atom": 0, "magnetic_order_without_4f_moments": "none"}, "notes_on_the_results": {"notes": ["In 10²¹ V/m², Vzz comes out as +15.5 (asymmetry 0.50) at Tm1 and −9.39 (asymmetry 0.92) at Tm2. That isn't given as a value, since the 4f electrons are frozen as a round shell, which leaves out their own gradient.", "By Löwdin's projections, O1's p orbital along the axis of Vzz holds 1.68 electrons, and the two across it 1.66 each on average; O2's p orbital along the axis of Vzz holds 1.68 electrons, and the two across it 1.66 each on average; O4's p orbital along the axis of Vzz holds 1.65 electrons, and the two across it 1.67 each on average. These counts move charge from anions to cations, so they compare only between sites with like neighbours, and to about 0.03 electron. In our tests an imbalance of under 0.2 electron followed the gradient poorly.", "Where the asymmetry is near 1, Vzz's sign and axis say little."]}, "run_times": {"this_property": ["Our DFT code, r²SCAN single point with electric field gradients (28 atoms, 108 k-points): 13 s on 16 vCPUs (AMD EPYC).", "Our DFT code, r²SCAN single point (28 atoms, 108 k-points): 17 s on 16 vCPUs (AMD EPYC).", "Together these used 8.0 vCPU-minutes."]}}